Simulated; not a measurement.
{"formula": "CsPaAs2", "space_group": "R-3m", "property": "effective masses", "method": {"name": "r²SCAN+rVV10 without spin–orbit coupling or phonons, as the bare bands' conductivity masses, averaged over each edge's carriers at 300 K", "program": "The DFT code and BoltzTraP2 26.3.1"}, "notes": ["A carrier's mass is the harmonic mean over directions.", "The distance to the next band is the least at one k-point, among the states within 0.1 eV of the edge.", "In reality an actinide's 5f bands are much changed by spin–orbit coupling and by correlation, which are left out, so the figures for any edge that is made of them are only a rough guide.", "Coordinates of k are in the reciprocal axes of the conventional cell.", "The remaining notes are on the crystal's structure and ground state.", "Few compounds of Pa have been made, so a missing competing phase is likelier than usual.", "The gap in r²SCAN+rVV10 is typically 20 to 30% too narrow, by our tests."], "caution": "Some of these results are doubtful; see the notes after them.", "values": {"electron_mass_mₑ": 9.2, "electron_masses_by_direction_mₑ": {"in the ab plane": 12, "along c": 6.4}, "electron_density_of_states_mass_mₑ": 12, "effective_density_of_conduction_states_at_300_K_per_cm3": 1e+21, "conduction_bottom_at": "zone-boundary point k = (0, 0, 1.5)", "distance_to_the_next_conduction_band_eV": 0.1, "hole_mass_mₑ": 1.3, "hole_masses_by_direction_mₑ": {"in the ab plane": 1.1, "along c": 2.3}, "hole_density_of_states_mass_mₑ": 7.8, "effective_density_of_valence_states_at_300_K_per_cm3": 5.4e+20, "valence_top_at": "near k = (0.23, 0.11, 1.1)", "distance_to_the_next_valence_band_eV": 0.18}, "structure": {"cell": {"a": 4.27, "c": 24.914}, "sites": [["Cs", "3a", 0, 0, 0], ["Pa", "3b", 0, 0, 0.5], ["As", "6c", 0, 0, 0.2241]], "relaxed_in": "r²SCAN+rVV10", "starting_structure": "a calculated one from the Alexandria database"}, "ground_state": {"method": "r²SCAN+rVV10", "program": "dft", "energy_above_hull_meV_per_atom": 0, "magnetic_order": "none"}, "notes_on_the_results": {"notes": ["HSE06 puts the conduction bottom at zone-boundary point k = (0, 0.5, 1), so the electrons' masses may differ from these."], "on_the_method": {"known_error": "We have no test on bands as narrow as its electrons', whose masses depend strongly on the functional, and whose real carriers often hop as small polarons."}}, "run_times": {"this_property": ["r²SCAN+rVV10 single point with band energies, 4 runs (4 atoms, 81 k-points): from 7 s (bands at 50 k-points) to 18 s (bands at 281 k-points) on 4 vCPUs, summing to 42 s.", "r²SCAN+rVV10 single point with band energies, 2 runs (4 atoms, 81 k-points, bands at 320 k-points): 10 to 17 s each on 16 vCPUs.", "BoltzTraP2, band interpolation and Boltzmann transport (4 atoms, 9 bands, 552 irreducible k-points): 7 s on 4 vCPUs (AMD EPYC).", "Together these used 10 vCPU-minutes."]}}